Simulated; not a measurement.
{"formula": "Y2ScZn3", "space_group": "P-3m1", "property": "optical response and colour of a metal", "method": {"name": "r²SCAN", "program": "dft", "known_error": "In our tests on 21 metals, its reflectance near 633 nm missed the measured one by 4 percentage points in the median, but by 19 to 28 in copper, TiN and AuAl₂, and in an earlier test by 38 in VN."}, "notes": ["The spectrum is that of independent particles, without local fields or spin–orbit coupling. The free electrons' damping isn't calculated, but taken as 0.1 eV. The transitions between bands are smeared by 0.1 eV, and their lifetimes, which would smooth peaks and dips, are left out.", "A reflectance is a flat surface's at normal incidence, and the colour is that of its mirror reflection in daylight. They and ε are means over polarisations. The film is free-standing and has that mean ε, and the sunlight is AM1.5G. The sphere is far smaller than the wavelength, and a value for a range is a mean over photon energy. The dip is the lowest clear local minimum from 390 to 750 nm, and its place is only rough.", "The lowest plasmon is taken as the first energy at which ε₁ rises through zero with an ε₂ under 2, or under 5 if that zero is sharp. The strongest peak of energy loss can lie far higher. Over 8 eV ε₁ often grazes zero, so the plasmon can be many eV wide, and another zero could have counted. Its energy hasn't been tested against measurement."], "caution": "The crystal's structure or ground state is in some doubt; see the notes after the results.", "values": {"unscreened_plasma_energy_of_free_electrons_eV": 4.07, "polarisation_of_plasmon_and_onset": "none, as they are those of the mean ε", "lowest_plasmon_eV": 13.07, "interband_onset_eV": null, "reflectance_percent": {"450 nm": 46, "550 nm": 49, "633 nm": 48, "650 nm": 47}, "permittivity_at_633_nm": {"ε1": 4.1, "ε2": 17}, "dip_in_reflectance": {"wavelength_nm": 400, "reflectance_percent": 45}, "interband_ε2": {"0.5 eV": 10, "0.75 eV": 5.8, "1 eV": 12, "1.25 eV": 19, "1.5 eV": 19, "2 eV": 17, "3 eV": 13, "5 eV": 5.5}, "colour_CIELAB": {"L*": 75, "a*": -1, "b*": 2, "C*": 2}, "sunlight_absorbed_by_an_opaque_piece_percent": 49, "daylight_through_a_10_nm_film_percent": 27, "width_of_hyperbolic_range_eV": 0.0, "absorption_of_a_small_sphere_in_water_um2_per_um3": {"400 to 700 nm": 16, "700 to 1350 nm": 6.7}, "mean_interband_ε2_from_800_to_2500_nm": 13}, "structure": {"cell": {"a": 4.935, "c": 6.052}, "sites": [["Y", "2d", "1/3", "2/3", 0.3182], ["Sc", "1a", 0, 0, 0], ["Zn", "1b", 0, 0, 0.5], ["Zn", "2d", "1/3", "2/3", 0.8319]], "relaxed_in": "r²SCAN", "starting_structure": "a calculated one from the Alexandria database"}, "ground_state": {"method": "r²SCAN", "program": "dft", "energy_above_hull_meV_per_atom": 15, "magnetic_order": "none"}, "notes_on_the_results": {"notes": ["The mean ε₁ first rises through zero at 0.90 eV, but with an ε₂ of 10 that is too damped to count as a plasmon. The lowest zero that is sharp, or has little loss, is the plasmon at 13.07 eV.", "Up to 8 eV, the mean ε₂ of the transitions between bands has a local peak of 20 at 1.4 eV. It is already over 1 at 0.3 eV, the lowest energy that is looked at, so no onset is given. A clear window, in which it stays under 1 just above the plasmon, is looked for only where the plasmon lies under 5 eV.", "Between 0.5 and 5 eV, a small sphere of it in water absorbs with its most prominent peak at 0.86 eV, where its cross-section for each volume is 9.8 μm² per μm³ and ε is −3.9 + 9.2i for the polarisation that absorbs most. By 5 eV that cross-section has risen further, to 90. The sphere's plasmon needs ε₁ near −3.5 and a small ε₂.", "From 2.86 eV to 3.38 eV, ε₁ is negative for one polarisation and positive for another. But to count as hyperbolic it has to be larger in size than ε₂ in both, and no such range is 0.05 eV wide. Within that stretch it comes nearest at 2.96 eV, where ε is 1.6 + 12i across c and −1.1 + 14i along c.", "The remaining notes are on the crystal's structure and ground state.", "Another structure of this formula, one from Alexandria in space group P4/mmm, lies 6 meV per atom below the crystal."]}, "run_times": {"this_property": ["r²SCAN single point with independent-particle optics (6 atoms, 525 k-points, 88 bands, k·p interpolation between the k-points): 53 s on 4 vCPUs (AMD EPYC)."]}}